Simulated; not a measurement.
{"material": "amorphous SiO₂/largely crystalline HfO₂ with an oxide layer of 75% Gd and 25% Lu", "family": "dipole layers between amorphous silica and largely crystalline hafnia", "design": {"dopant": "Gd", "codopant": "Lu", "share": 25}, "added_cations_1e14_per_cm2": {"Gd": 5.44, "Lu": 1.81}, "method": "Learned potentials made this structure. NEP89 quenched the two films, and PET-MAD relaxed them, and then, with every mass set to 25 u, melted the middle of the stack at 5000 K, held it at 3200 K for 4.5 ps, cooled it to 1400 K in 9 ps and then to 100 K, and relaxed it. r²SCAN in VASP at 420 eV (PAW, Γ point, dipole correction) then relaxed it for up to 12 steps, towards 0.12 eV/Å. Atoms tagged 0 stayed where the potentials put them, and those tagged 2 moved as one body. A threshold shift is the vacuum step of a blank, which is the same stack with a layer of HfO₂, less this stack's. The learned potential is poor for open 4f shells, so it melted Y in place of Gd, and only the DFT relaxation tells the two apart. There Gd is trivalent, with its 4f electrons held in the core, so their levels are left out of the gap. Our DFT code has no PAW file of Eu, Gd or Yb with 4f in the core, so VASP calculated these cells. The undoped ones are our DFT code's.", "check_against_measurements": "This method missed its check: for six elements, differences between mean shifts were 0.32 V off, where 0.25 was allowed and predicting no change gives 0.44. That supports a large change's direction, and not its size. The other quantities are unchecked. Measured with Gd alone, in other stacks: about −0.35 V from a cap of unknown dose, though +0.11 V without the gate's silicon overlayer (Caraveo-Frescas et al., Applied Physics Letters, 2012). No measured shift was compared for Lu.", "limits": "There is no silicon channel, gate metal or fixed charge, and the layer was put at the interface by hand. The potentials have no explicit long-range electrostatics. PET-MAD's energies favour large dipoles more than r²SCAN's do, so it probably exaggerates differences between layers. The slab's free faces can set its gap. The melt's height is fixed by an assumed volume for each oxide, which the added thickness mostly repeats.", "note": "This is one small glass. Its step scatters from glass to glass by 0.6 to 1.2 V, depending on the layer, so only the mean of many is a prediction. A state's shares are of its weight inside VASP's PAW spheres, and another division would give other shares.", "zero_of_the_shifts": "The blank only adds HfO₂ to HfO₂, which should shift nothing, yet its vacuum step lies 0.26 ± 0.05 V from that of the stack with no layer, for an unknown cause. So the zero of these shifts is unsure by about that much, and those from the blank were mostly more negative than the measured ones.", "threshold_shift_of_all_cells_V": {"mean": -0.464, "standard_error": 0.085, "cells": 128, "mean_from_the_stack_with_no_layer": -0.2}, "r2SCAN": {"vacuum_step_hafnia_less_silica_eV": -2.637, "slab_gap_eV": 3.036, "highest_filled_state_shares": {"O": 0.95, "Si": 0.01, "Hf": 0.01, "Gd": 0.03, "Lu": 0.0}, "lowest_empty_state_shares": {"O": 0.15, "Si": 0.0, "Hf": 0.85, "Gd": 0.0, "Lu": 0.0}, "threshold_shift_V": 1.093, "largest_force_left_eV_per_angstrom": 0.285, "dopants": {"Gd": {"effective_coordination_number": 5.52, "oxygen_bond_angstrom": 2.299, "share_of_its_oxygens_on_Si": 0.32, "share_of_its_oxygens_on_Hf": 0.71}, "Lu": {"effective_coordination_number": 6.13, "oxygen_bond_angstrom": 2.214, "share_of_its_oxygens_on_Si": 0.5, "share_of_its_oxygens_on_Hf": 0.42}}, "Si_O_Si_bridges": 43, "oxygens_on_one_Si": 11, "O_O_bonds": 0}, "structure_from_the_learned_potentials": {"cell_angstrom": [10.5, 10.5, 29.0], "elements": "O Si Si Si O O O Si O O O O O O O Si O O Si Si O O Si O O Si O O Si O Si O Si O Si O O O Si O O O O O Si Si O O O Si O O O O Si O O Si O O O O O Si O Si O Si Si Si O O O O O Hf O Hf O O Hf Hf Hf Hf Hf O O O Hf O O O O Hf O Hf O O O O O O O O O O O O O Hf O Hf Hf O Hf Hf O O O O Hf Hf O O O Hf O O Hf O Hf Hf Hf O O O Hf O O O O Hf O O O Gd Lu Gd Gd O Gd O O O O O Lu O O O O O Gd Gd", "tags": "11101010011010101100010010001110100001111110111101101010100001010011101011112111111121212122222122121222122212212221111121112221112222112212212111111111111111111111", "positions_angstrom": [[6.816, 10.005, 13.965], [7.299, 9.87, 10.115], [9.96, 8.956, 11.58], [6.634, 8.382, 7.329], [9.131, 6.045, 14.034], [3.826, 2.789, 8.644], [0.52, 10.082, 11.834], [9.465, 2.589, 8.096], [0.504, 2.255, 7.633], [2.565, 7.728, 13.904], [2.849, 9.503, 11.709], [0.215, 10.23, 7.59], [6.363, 9.384, 11.334], [9.564, 5.928, 5.909], [7.266, 1.004, 10.173], [0.152, 10.073, 5.955], [1.816, 1.578, 12.494], [7.477, 3.638, 10.831], [8.408, 1.641, 5.66], [4.251, 2.934, 7.104], [5.741, 6.997, 7.33], [4.843, 8.287, 12.991], [5.97, 5.375, 7.251], [7.142, 5.053, 6.188], [3.041, 5.696, 10.702], [5.689, 0.572, 5.922], [8.088, 7.968, 6.785], [10.138, 7.206, 8.22], [1.983, 0.399, 11.281], [1.125, 4.739, 12.389], [7.08, 5.054, 10.146], [8.391, 1.663, 7.294], [3.463, 2.628, 10.201], [6.766, 9.087, 8.771], [2.854, 0.858, 5.967], [1.548, 0.157, 5.295], [4.211, 0.313, 5.252], [1.232, 0.671, 9.792], [9.921, 6.552, 9.708], [5.87, 5.736, 11.041], [4.498, 3.533, 11.088], [9.404, 8.673, 13.161], [1.99, 3.338, 10.343], [4.683, 4.481, 6.805], [8.6, 7.581, 14.086], [3.305, 8.923, 13.111], [3.439, 10.074, 14.253], [9.404, 2.391, 9.671], [3.076, 2.492, 6.042], [8.535, 4.749, 14.89], [0.467, 5.333, 9.842], [6.43, 4.784, 8.687], [8.373, 6.053, 9.997], [9.149, 4.119, 7.7], [4.393, 5.11, 11.433], [2.651, 0.53, 7.578], [10.394, 7.546, 10.909], [9.586, 7.378, 6.686], [9.504, 0.503, 5.261], [8.792, 3.213, 5.261], [6.974, 1.133, 5.071], [3.454, 1.125, 10.701], [6.045, 9.573, 6.416], [6.321, 8.95, 12.856], [5.433, 1.809, 6.958], [8.686, 4.574, 6.206], [8.784, 9.427, 10.554], [8.24, 2.19, 10.771], [1.636, 4.834, 10.833], [1.196, 0.878, 8.211], [9.942, 2.71, 18.101], [10.424, 8.464, 5.789], [8.259, 2.545, 20.181], [7.983, 0.883, 16.213], [1.333, 2.948, 20.202], [5.675, 3.938, 16.253], [10.132, 1.237, 22.114], [3.257, 3.727, 19.811], [4.875, 7.811, 20.272], [1.79, 6.794, 16.262], [4.912, 1.26, 18.086], [9.928, 3.862, 19.756], [10.248, 9.058, 19.76], [6.5, 9.099, 19.789], [6.632, 5.016, 23.502], [6.532, 2.682, 18.019], [4.883, 8.968, 23.867], [4.954, 2.583, 20.229], [4.883, 7.6, 22.396], [5.085, 7.819, 15.775], [3.127, 3.766, 21.916], [6.631, 6.484, 22.108], [10.135, 3.765, 21.919], [10.131, 5.014, 23.505], [3.13, 1.236, 22.111], [0.457, 2.857, 13.23], [4.879, 3.719, 23.867], [1.384, 8.965, 23.868], [6.512, 7.806, 18.238], [10.131, 6.484, 22.112], [4.675, 10.364, 19.71], [1.384, 3.718, 23.879], [1.381, 0.907, 23.929], [8.381, 0.911, 23.928], [4.68, 10.206, 16.944], [8.378, 6.163, 23.926], [6.639, 3.763, 21.919], [4.883, 0.909, 23.921], [2.999, 5.34, 18.595], [4.882, 2.35, 22.395], [6.639, 9.013, 21.913], [8.319, 1.481, 18.054], [1.381, 7.599, 22.394], [1.38, 6.161, 23.926], [8.382, 7.602, 22.394], [1.46, 6.702, 18.166], [6.884, 0.068, 18.513], [8.714, 4.989, 16.459], [4.286, 5.131, 15.647], [1.431, 7.739, 20.225], [10.132, 10.262, 23.499], [3.114, 9.165, 19.873], [1.512, 10.304, 19.797], [8.224, 5.117, 19.67], [3.133, 6.485, 22.112], [6.634, 10.265, 23.498], [10.134, 9.014, 21.912], [1.966, 0.136, 16.658], [6.588, 3.942, 19.743], [8.373, 8.253, 20.203], [1.381, 2.352, 22.403], [8.384, 2.354, 22.401], [3.131, 10.261, 23.498], [8.387, 3.719, 23.878], [8.295, 7.985, 15.62], [3.171, 2.281, 18.402], [3.13, 5.014, 23.503], [6.635, 1.236, 22.108], [9.65, 0.148, 18.746], [4.883, 6.162, 23.929], [8.385, 8.968, 23.869], [4.789, 6.504, 18.626], [3.131, 9.013, 21.911], [0.134, 5.351, 18.703], [8.973, 1.862, 12.174], [2.534, 1.384, 14.969], [5.456, 6.423, 14.262], [2.299, 5.553, 14.414], [8.746, 0.87, 14.173], [4.122, 5.384, 13.002], [6.574, 9.367, 16.278], [4.96, 5.141, 20.115], [3.244, 7.975, 18.219], [7.147, 7.536, 13.25], [1.728, 3.46, 14.65], [10.27, 7.918, 18.135], [3.128, 8.766, 16.045], [9.167, 3.415, 14.27], [6.103, 5.16, 17.855], [6.851, 4.697, 14.728], [4.638, 2.278, 16.167], [0.255, 1.26, 14.524], [1.16, 1.292, 18.26], [8.519, 6.507, 17.914]]}, "structure_after_r2SCAN": {"cell_angstrom": [10.5, 10.5, 29.0], "elements": "O Si Si Si O O O Si O O O O O O O Si O O Si Si O O Si O O Si O O Si O Si O Si O Si O O O Si O O O O O Si Si O O O Si O O O O Si O O Si O O O O O Si O Si O Si Si Si O O O O O Hf O Hf O O Hf Hf Hf Hf Hf O O O Hf O O O O Hf O Hf O O O O O O O O O O O O O Hf O Hf Hf O Hf Hf O O O O Hf Hf O O O Hf O O Hf O Hf Hf Hf O O O Hf O O O O Hf O O O Gd Lu Gd Gd O Gd O O O O O Lu O O O O O Gd Gd", "tags": "11101010011010101100010010001110100001111110111101101010100001010011101011112111111121212122222122121222122212212221111121112221112222112212212111111111111111111111", "positions_angstrom": [[6.469, 9.944, 13.812], [7.17, 9.918, 10.089], [9.817, 8.933, 11.598], [6.634, 8.382, 7.329], [8.847, 6.038, 13.902], [3.826, 2.789, 8.644], [0.311, 10.12, 11.861], [9.465, 2.589, 8.096], [0.504, 2.255, 7.633], [2.278, 7.668, 13.701], [2.588, 9.4, 11.504], [0.215, 10.23, 7.59], [6.069, 9.506, 11.194], [9.564, 5.928, 5.909], [7.242, 1.046, 10.115], [0.152, 10.073, 5.955], [1.682, 1.538, 12.498], [7.446, 3.669, 10.854], [8.408, 1.641, 5.66], [4.251, 2.934, 7.104], [5.741, 6.997, 7.33], [4.587, 8.16, 12.746], [5.97, 5.375, 7.251], [7.142, 5.053, 6.188], [2.946, 5.636, 10.665], [5.689, 0.572, 5.922], [8.088, 7.968, 6.785], [10.138, 7.206, 8.22], [1.841, 0.391, 11.254], [0.971, 4.647, 12.317], [7.028, 5.073, 10.153], [8.391, 1.663, 7.294], [3.41, 2.584, 10.179], [6.766, 9.087, 8.771], [2.854, 0.858, 5.967], [1.548, 0.157, 5.295], [4.211, 0.313, 5.252], [1.122, 0.662, 9.785], [9.862, 6.554, 9.695], [5.774, 5.712, 11.033], [4.432, 3.48, 11.088], [9.209, 8.674, 13.188], [1.93, 3.285, 10.294], [4.683, 4.481, 6.805], [8.291, 7.556, 13.97], [3.059, 8.819, 12.897], [3.229, 9.968, 14.031], [9.392, 2.435, 9.678], [3.076, 2.492, 6.042], [8.22, 4.716, 14.687], [0.381, 5.316, 9.821], [6.43, 4.784, 8.687], [8.308, 6.087, 10.005], [9.149, 4.119, 7.7], [4.302, 5.06, 11.394], [2.651, 0.53, 7.578], [10.306, 7.55, 10.921], [9.586, 7.378, 6.686], [9.504, 0.503, 5.261], [8.792, 3.213, 5.261], [6.974, 1.133, 5.071], [3.346, 1.093, 10.717], [6.045, 9.573, 6.416], [6.029, 8.917, 12.657], [5.433, 1.809, 6.958], [8.686, 4.574, 6.206], [8.568, 9.372, 10.673], [8.196, 2.224, 10.738], [1.542, 4.768, 10.78], [1.196, 0.878, 8.211], [9.466, 2.746, 17.827], [10.424, 8.464, 5.789], [7.813, 2.568, 19.931], [7.664, 0.881, 15.99], [0.88, 2.977, 19.916], [5.495, 3.957, 16.062], [9.646, 1.296, 21.807], [2.791, 3.744, 19.502], [4.391, 7.821, 19.982], [1.382, 6.809, 16.044], [4.509, 1.311, 17.874], [9.489, 3.878, 19.468], [9.794, 9.095, 19.465], [6.006, 9.129, 19.51], [6.146, 5.075, 23.195], [6.143, 2.738, 17.804], [4.398, 9.027, 23.56], [4.492, 2.615, 19.944], [4.398, 7.659, 22.089], [4.667, 7.822, 15.572], [2.642, 3.824, 21.609], [6.146, 6.542, 21.801], [9.65, 3.824, 21.612], [9.646, 5.073, 23.198], [2.644, 1.295, 21.804], [0.244, 2.809, 13.189], [4.394, 3.778, 23.56], [0.899, 9.023, 23.561], [6.013, 7.866, 17.986], [9.645, 6.543, 21.805], [4.215, 10.383, 19.472], [0.898, 3.777, 23.572], [0.896, 0.966, 23.622], [7.896, 0.97, 23.621], [4.207, 10.287, 16.727], [7.893, 6.221, 23.619], [6.153, 3.822, 21.612], [4.397, 0.968, 23.614], [2.529, 5.363, 18.335], [4.397, 2.409, 22.088], [6.154, 9.072, 21.606], [7.882, 1.507, 17.822], [0.896, 7.658, 22.086], [0.895, 6.22, 23.619], [7.897, 7.66, 22.087], [1.012, 6.725, 17.93], [6.416, 0.135, 18.285], [8.192, 4.922, 16.281], [4.087, 5.186, 15.61], [0.977, 7.779, 19.953], [9.646, 10.32, 23.192], [2.659, 9.186, 19.566], [1.06, 10.312, 19.435], [7.808, 5.122, 19.476], [2.648, 6.544, 21.805], [6.149, 10.324, 23.191], [9.648, 9.073, 21.605], [1.619, -0.011, 16.4], [6.155, 4.005, 19.488], [7.901, 8.28, 19.901], [0.896, 2.411, 22.096], [7.898, 2.413, 22.094], [2.646, 10.32, 23.191], [7.902, 3.778, 23.57], [7.833, 7.894, 15.485], [2.739, 2.306, 18.09], [2.645, 5.072, 23.196], [6.15, 1.294, 21.801], [9.2, 0.155, 18.446], [4.398, 6.22, 23.622], [7.9, 9.027, 23.562], [4.343, 6.499, 18.3], [2.646, 9.072, 21.604], [-0.321, 5.379, 18.44], [8.915, 1.844, 12.136], [2.456, 1.355, 14.814], [5.219, 6.442, 14.129], [2.062, 5.475, 14.324], [8.605, 0.632, 13.995], [3.967, 5.302, 12.962], [6.127, 9.434, 16.053], [4.484, 5.155, 19.801], [2.804, 7.978, 17.943], [6.908, 7.528, 13.029], [1.534, 3.396, 14.584], [9.85, 7.953, 17.872], [2.703, 8.71, 15.786], [8.995, 3.445, 14.137], [5.799, 5.226, 17.682], [6.553, 4.658, 14.424], [4.414, 2.329, 15.948], [0.04, 1.274, 14.522], [0.705, 1.29, 17.831], [8.046, 6.546, 17.699]]}, "run_times": ["melt and quench of 2 cells with the learned potential PET-MAD, 64 runs (164 atoms): 1,991 to 5,593 s each on 4 vCPUs (AMD EPYC, Intel Xeon).", "r²SCAN relaxation in VASP, 128 runs (164 atoms): 2,190 to 6,919 s each on 16 vCPUs (AMD EPYC, Intel Xeon).", "a step, with no result as it stopped with an error, 8 runs: 3,705 to 4,633 s each on 16 vCPUs (AMD EPYC, Intel Xeon)."]}